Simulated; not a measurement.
{"formula": "Mg2WRh5B2", "space_group": "P4/mbm", "property": "relaxed structure and formation energy", "method": {"name": "r²SCAN", "program": "dft", "known_error": "On alloys and other crystals with few anions or none in our tests, it missed measured formation enthalpies by 0.05 eV per atom and volumes by 1.5% on average. Its competing phases and elements may have used any of our builds. Put on one zero, their energies agreed within 0.13 meV per atom in nine of ten, but about one magnetic run in fifty ended in another state."}, "notes": ["A learned potential took the relaxation's first steps, and DFT finished it. No distortion of lower symmetry was looked for, except any that an order of spins or orbitals brings, so the crystal may be unstable against one.", "The values with spin–orbit coupling rest on a further run, with no atom moved. All the others leave it out.", "The hull is built from a list of measured and predicted phases of these elements, in the same method. Most of those were relaxed by a learned potential and then loosely by DFT, which in a few left the potential's cell as it was.", "In our tests the cohesive energies of 22 transition metals missed by 0.4 eV per atom on average, and a compound carries its elements' errors in proportion.", "The states at the Fermi level are averaged over about 0.1 eV.", "A label such as Rh1 counts that element's sites, in the structure's order.", "Our list of phases has no other structure of this formula, so none was compared."], "values": {"formation_energy_eV_per_atom": -0.475, "energy_above_hull_meV_per_atom": 34, "cohesive_energy_eV_per_atom": 5.57, "band_gap_eV": 0.0, "states_at_fermi_level_per_eV_per_atom": 0.32, "unenhanced_sommerfeld_coefficient_mJ_per_K2_per_mol_of_atoms": 0.76, "density_g_per_cm3": 9.71, "volume_Å3_per_atom": 13.14, "magnetic_order": "none", "formation_energy_with_spin_orbit_eV_per_atom": -0.471, "band_gap_with_spin_orbit_eV": 0.0, "states_at_fermi_level_with_spin_orbit_per_eV_per_atom": 0.33, "dimensions_of_bonding": 3, "is_polar": false, "nearest_neighbours_Å": {"Rh–B": 2.14, "W–Rh": 2.64, "Mg–B": 2.73}, "neighbours": {"Mg": "3 B (1 at 2.73 and 2 at 2.90 Å), 10 Rh (2 at 2.80, 4 at 2.83 and 4 at 2.95 Å) and 2 Mg at 2.88 Å", "W": "8 Rh at 2.64 Å and 2 W at 2.88 Å", "Rh1": "4 B at 2.18 Å, 6 Rh (4 at 2.75 and 2 at 2.88 Å) and 4 Mg at 2.80 Å", "Rh2": "2 B at 2.14 Å (85° apart), 2 W at 2.64 Å, 6 Rh at 2.75 to 3.13 Å and 4 Mg (2 at 2.83 and 2 at 2.95 Å)", "B": "6 Rh (4 at 2.14 and 2 at 2.18 Å) and 3 Mg (1 at 2.73 and 2 at 2.90 Å)"}, "shortest_distances_of_other_pairs_Å": {"Mg–W": 3.52}, "lowest_mixture_of_other_formulas": [{"formula": "Mg3Rh5B2", "space_group": "P4/mbm", "share_of_atoms": 0.533, "formation_energy_eV_per_atom": -0.598, "structure_is_from": "the Materials Project"}, {"formula": "WRh2", "space_group": "Pnma", "share_of_atoms": 0.2, "formation_energy_eV_per_atom": -0.264, "structure_is_from": "Alexandria"}, {"formula": "Mg2Rh5B3", "space_group": "P4/mbm", "share_of_atoms": 0.2, "formation_energy_eV_per_atom": -0.557, "structure_is_by_analogy": true}, {"formula": "WB", "space_group": "I4_1/amd", "share_of_atoms": 0.067, "formation_energy_eV_per_atom": -0.379, "structure_is_from": "the Materials Project"}], "energy_above_that_mixture_meV_per_atom": 34}, "structure": {"cell": {"a": 9.55, "c": 2.882}, "sites": [["Mg", "4g", 0.1775, 0.6775, 0], ["W", "2a", 0, 0, 0], ["Rh", "2c", 0, 0.5, 0.5], ["Rh", "8j", 0.0715, 0.2208, 0.5], ["B", "4g", 0.3793, 0.8793, 0]], "relaxed_in": "r²SCAN", "before_relaxation": {"source": "a calculated one from the Alexandria database", "space_group": "P4/mbm", "cell": {"a": 9.671, "c": 2.882}, "sites": [["Mg", "4g", 0.1771, 0.6771, 0], ["W", "2a", 0, 0, 0], ["Rh", "2c", 0, 0.5, 0.5], ["Rh", "8j", 0.0719, 0.221, 0.5], ["B", "4g", 0.3795, 0.8795, 0]]}}, "notes_on_the_results": {"notes": ["The formation energy is relative to hcp Mg, bcc W, fcc Rh and α-rhombohedral B.", "No lower state came from starting with parallel or opposed spins."]}, "run_times": {"relaxation_and_ground_state": ["The learned potential PET-MAD, first guess at the structure, which DFT may not use (20 atoms): 16 s on 4 vCPUs (AMD EPYC).", "r²SCAN single point, 7 runs (20 atoms): from 17 s (126 k-points, light settings) to 32 s (126 k-points, spin-polarised, light settings) on 4 vCPUs (Intel Xeon), summing to 2.9 min.", "r²SCAN single point, 5 runs: from 14 s (20 atoms, 126 k-points, spin-polarised, light settings) to 31 s (40 atoms, 72 k-points, spin-polarised, light settings) on 16 vCPUs (Intel Xeon), summing to 1.8 min.", "r²SCAN relaxation (20 atoms, 144 k-points, 5 steps): 13 s on 16 vCPUs (Intel Xeon).", "r²SCAN single point with band energies (20 atoms, 162 k-points, bands at 114 k-points): 20 s on 16 vCPUs (Intel Xeon).", "r²SCAN single point with density of states (20 atoms, 90 k-points, 720-point k-mesh for the density of states): 17 s on 16 vCPUs (Intel Xeon).", "r²SCAN+SOC single point with density of states (20 atoms, 90 k-points, 720-point k-mesh for the density of states): 74 s on 16 vCPUs (Intel Xeon).", "Together these used 74 vCPU-minutes."]}}